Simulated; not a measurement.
{"formula": "Sm2Co17H3", "space_group": "R-3m", "property": "orbital make-up of the electronic states", "method": {"name": "r²SCAN, with Löwdin's projections of the states", "program": "our DFT code", "known_error": "In our tests on 61 crystals, our DFT code and VASP agreed within 0.05 eV on a centre and 1 point on a share nine times in ten, but another choice of orbitals often changes a share by 10 to 60% of itself, and typically moves a centre by 0.1 eV, or by 0.3 for an early metal's d and 0.7 for a metal's p."}, "notes": ["Our DFT code projects the states on free atoms' orbitals, made orthogonal by Löwdin's method, and our own script averages over energy, so counts and shares are approximate.", "A shell's centre is the mean energy of the middle 80% of its filled states, over all its element's atoms, and its marks are the means around their 10% and 90% points. Its count includes its share of the bonds, so a formally empty shell has one too.", "Energies are from the Fermi level, and states are counted down to −12 eV, or −17 for Sm 5d. A shell may have gaps between its marks, so its centre is a mean and needn't be a level. Weight in a distant band can pull a mark far out, and the centre too.", "Densities of states are of both spins, and are converged to about 5%, except beside narrow peaks and in dips. Those at the Fermi level are averaged over about 0.1 eV, so beside a steep edge they take in its tail.", "The rest of the states lies in shells that aren't named, such as most elements' outer s, or in no orbital, as between the atoms. Most metals' empty p shells aren't projected on, so their neighbours' counts and shares take in part of that weight.", "The d shell of Sm is wide enough to take in part of the neighbours' states, so its weight in the filled states and at the Fermi level can be too high.", "The remaining notes are on the crystal's structure and ground state.", "Sm is calculated as trivalent, with its 4f electrons held in the core, so their moment and levels are left out. Its PAW file is pslibrary's, regenerated with an added f projector that was set by agreement with VASP.", "r²SCAN can give a metal moments that are too large, or that the real one lacks, and can choose the wrong order.", "r²SCAN puts the magnetic metals Cr, Fe and Co too low in energy beside many of their compounds, so this crystal's energy above the hull may be too high."], "values": {"filled_shells": {"Sm 5d": {"electrons_per_atom": 2.5, "centre_eV": -3.07, "lower_mark_eV": -6.9, "upper_mark_eV": -0.7}, "Co 3d": {"electrons_per_atom": 7.8, "centre_eV": -2.72, "lower_mark_eV": -4.7, "upper_mark_eV": -0.8}, "H 1s": {"electrons_per_atom": 1.2, "centre_eV": -7.28, "lower_mark_eV": -8.8, "upper_mark_eV": -2.8}}, "states_at_the_fermi_level_per_eV_per_atom": 0.74, "mean_states_per_eV_per_atom_in_ranges_from_the_fermi_level": {"−1.5 to 0 eV": 0.85, "−0.3 to 0 eV": 0.9, "0 to 0.3 eV": 0.69, "0 to 1.5 eV": 0.94}, "shares_at_the_fermi_level_percent": {"Co 3d": 84, "Sm 5d": 4, "H 1s": 1, "the rest": 10}, "states_at_the_fermi_level_per_eV_per_atom_of_its_element": {"Sm 5d": 0.36, "Co 3d": 0.81, "H 1s": 0.067}}, "structure": {"cell": {"a": 8.381, "c": 12.085}, "sites": [["Sm", "6c", 0, 0, 0.3462], ["Co", "6c", 0, 0, 0.0952], ["Co", "9d", 0.5, 0, 0.5], ["Co", "18f", 0.2805, 0, 0], ["Co", "18h", 0.1629, 0.8371, 0.1819], ["H", "9e", 0.5, 0, 0]], "relaxed_in": "r²SCAN", "starting_structure": "a calculated one from the Materials Project"}, "ground_state": {"method": "r²SCAN", "program": "our DFT code", "energy_above_hull_meV_per_atom": 92, "magnetic_order_without_4f_moments": "ferromagnetic"}, "notes_on_the_results": {"notes": ["Within 1.5 eV of the Fermi level the density of states, per eV and atom and averaged over about 0.1 eV, is highest (1.33) at the lower end of that range. Within 1.5 eV of the Fermi level it is lowest (0.52) at the upper end of that range."]}, "run_times": {"this_property": ["Our DFT code, r²SCAN single point with density of states (22 atoms, 6×6×6 k-mesh, 11×11×11 k-mesh for the density of states, spin-polarised): 2.5 min on 16 vCPUs (Intel Xeon)."]}}